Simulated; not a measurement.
{"series": "Hf(cyclo[CCHCHCHCH])(N(CH3)2)3* → Hf(N(CH3)2)3* + cyclo[CCHCHCHCH]*, on the clean faces of conductors", "what_changes": "the face", "about": "These values are gathered from the members' own records, and the series may have further members that aren't given here. A pair of members is compared in the methods that have both. The methods disagree on it if two put it in opposite orders, each by more than any stated margin, and it's otherwise too close to tell if one is within that margin. Signs are counted likewise. A percentage is null where the mean size is within the margin. Agreement between methods doesn't show that they're right.", "quantities": [{"quantity": "the reaction's energy, in eV", "methods_and_checks": ["Plane-wave PAW DFT. rev-vdW-DF2 made the structures and vibrations, from starts that learned potentials proposed, and r²SCAN+rVV10, optB88-vdW and RPBE are single points on those structures. optB88-vdW is close kin to rev-vdW-DF2, so their agreement shows little, and RPBE has no dispersion, so it binds large fragments too weakly. A star marks what is adsorbed. Each fragment is alone in its cell on a clean face, where a film that grows is crowded and rough. Energies are electronic, with no zero-point energy unless they say so. Against 9 binding energies of H, O and small molecules on Ru, Rh and Ir, derived from measurements, the mean absolute error was 0.33 eV (29% of the mean size) in rev-vdW-DF2, 0.49 (43%) in r²SCAN+rVV10, 0.33 (29%) in optB88-vdW and 0.29 (25%) in RPBE. In rev-vdW-DF2, all of them were too strong. RPBE's error is mostly that of NH₃ and two alkanes, which it binds too weakly or not at all. In rev-vdW-DF2, 7 differences between them of over 0.2 eV (0.61 on average) were 25% off, and 100% had the right sign. So rev-vdW-DF2 missed our pass mark (0.2 eV and 25%, with differences under 50% off and 85% right in sign). Trends between faces are barely tested. No measured case had a halogen, a precursor or a large ligand, or was on Mo or a compound. In all 26 whole reactions that were checked against tabulated enthalpies (of metal halides, carbonyls and RuO₄), all four methods put the way from the gaseous precursor to the film too far uphill, by a mean 1.6 to 1.9 eV a molecule (47% to 57% of the mean size). Their spread doesn't show this error, and how it's shared among the steps is unknown."], "members": [{"member": "HfN(100)", "note": "Hf(cyclo[CCHCHCHCH])(N(CH3)2)3* has a ring that lies on the slab, and holds its Hf by only one carbon, so it's well on the way to splitting.", "rev-vdW-DF2": 0.71, "r²SCAN+rVV10": 0.51, "optB88-vdW": 0.66, "RPBE": 0.53}, {"member": "HfSi(210)", "note": "Hf(cyclo[CCHCHCHCH])(N(CH3)2)3* has a ring that lies on the slab, and holds its Hf by only one carbon, so it's well on the way to splitting.", "rev-vdW-DF2": -0.33, "r²SCAN+rVV10": -0.36, "optB88-vdW": -0.33, "RPBE": -0.57}], "agreement": {"margin": 0.05, "all methods but RPBE": {"on_each_member's_sign": {"agree": 2, "disagree": 0}, "on_each_pair's_order": {"agree": 1, "disagree": 0}}, "all methods": {"on_each_member's_sign": {"agree": 2, "disagree": 0}, "on_each_pair's_order": {"agree": 1, "disagree": 0}}, "r²SCAN+rVV10 against rev-vdW-DF2": {"on_each_member's_sign": {"agree": 2, "disagree": 0}, "on_each_pair's_order": {"agree": 1, "disagree": 0}, "mean_difference": -0.115, "mean_absolute_difference_as_percent_of_the_mean_size": 22.1, "mean_absolute_difference_in_changes_between_members_as_percent_of_their_mean_size": 16.3}, "optB88-vdW against rev-vdW-DF2": {"on_each_member's_sign": {"agree": 2, "disagree": 0}, "on_each_pair's_order": {"agree": 1, "disagree": 0}, "mean_difference": -0.025, "mean_absolute_difference_as_percent_of_the_mean_size": 4.8, "mean_absolute_difference_in_changes_between_members_as_percent_of_their_mean_size": 4.8}, "RPBE against rev-vdW-DF2": {"on_each_member's_sign": {"agree": 2, "disagree": 0}, "on_each_pair's_order": {"agree": 1, "disagree": 0}, "mean_difference": -0.21, "mean_absolute_difference_as_percent_of_the_mean_size": 40.4, "mean_absolute_difference_in_changes_between_members_as_percent_of_their_mean_size": 5.8}}}, {"quantity": "the barrier, as the rise from the reactants to the highest of them, the top and the products, in eV", "methods_and_checks": ["Plane-wave PAW DFT. rev-vdW-DF2 made the structures and vibrations, from starts that learned potentials proposed, and r²SCAN+rVV10, optB88-vdW and RPBE are single points on those structures. optB88-vdW is close kin to rev-vdW-DF2, so their agreement shows little, and RPBE has no dispersion, so it binds large fragments too weakly. A star marks what is adsorbed. Each fragment is alone in its cell on a clean face, where a film that grows is crowded and rough. Energies are electronic, with no zero-point energy unless they say so. Against 15 barriers of small molecules on Ru, Rh, Ir and NiAl, derived from measurements (three are those of functionals that match molecular beams, one of them RPBE), the mean absolute error was 0.41 eV (46% of the mean size) in rev-vdW-DF2, 0.50 (55%) in r²SCAN+rVV10, 0.35 (39%) in optB88-vdW and 0.16 (18%) in RPBE. On average rev-vdW-DF2 put the 7 from the gas 0.56 eV (77%) too low, the 5 splittings on the surface 0.29 eV (31%) too low and the 3 recombinations 0.28 eV (22%) too high. In rev-vdW-DF2, 29 differences between them of over 0.2 eV (0.87 on average) were 58% off, and 86% had the right sign. So rev-vdW-DF2 missed our pass mark (0.2 eV and 25%, with differences under 50% off and 85% right in sign). RPBE met it. Trends between faces are barely tested. No measured case had a halogen, a precursor or a large ligand, or was on Mo or a silicide. In all 26 whole reactions that were checked against tabulated enthalpies (of metal halides, carbonyls and RuO₄), all four methods put the way from the gaseous precursor to the film too far uphill, by a mean 1.6 to 1.9 eV a molecule (47% to 57% of the mean size). Their spread doesn't show this error, and how it's shared among the steps is unknown."], "members": [{"member": "HfN(100)", "note": "In DFT a rough band between a minimum of the reactants and one of the products showed no saddle above both, so the top is the highest minimum on it. Hf(cyclo[CCHCHCHCH])(N(CH3)2)3* has a ring that lies on the slab, and holds its Hf by only one carbon, so it's well on the way to splitting.", "rev-vdW-DF2": 0.71, "r²SCAN+rVV10": 0.53, "optB88-vdW": 0.66, "RPBE": 0.82}, {"member": "HfSi(210)", "note": "Hf(cyclo[CCHCHCHCH])(N(CH3)2)3* has a ring that lies on the slab, and holds its Hf by only one carbon, so it's well on the way to splitting.", "rev-vdW-DF2": 0.92, "r²SCAN+rVV10": 0.97, "optB88-vdW": 0.91, "RPBE": 1.03}], "agreement": {"margin": 0.05, "all methods but RPBE": {"on_each_member's_sign": {"agree": 2, "disagree": 0}, "on_each_pair's_order": {"agree": 1, "disagree": 0}}, "all methods": {"on_each_member's_sign": {"agree": 2, "disagree": 0}, "on_each_pair's_order": {"agree": 1, "disagree": 0}}, "r²SCAN+rVV10 against rev-vdW-DF2": {"on_each_member's_sign": {"agree": 2, "disagree": 0}, "on_each_pair's_order": {"agree": 1, "disagree": 0}, "mean_difference": -0.065, "mean_absolute_difference_as_percent_of_the_mean_size": 14.1, "mean_absolute_difference_in_changes_between_members_as_percent_of_their_mean_size": 109.5}, "optB88-vdW against rev-vdW-DF2": {"on_each_member's_sign": {"agree": 2, "disagree": 0}, "on_each_pair's_order": {"agree": 1, "disagree": 0}, "mean_difference": -0.03, "mean_absolute_difference_as_percent_of_the_mean_size": 3.7, "mean_absolute_difference_in_changes_between_members_as_percent_of_their_mean_size": 19.0}, "RPBE against rev-vdW-DF2": {"on_each_member's_sign": {"agree": 2, "disagree": 0}, "on_each_pair's_order": {"agree": 1, "disagree": 0}, "mean_difference": 0.11, "mean_absolute_difference_as_percent_of_the_mean_size": 13.5, "mean_absolute_difference_in_changes_between_members_as_percent_of_their_mean_size": 0.0}}}]}